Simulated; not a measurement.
{"formula": "MgTi4S8", "space_group": "R-3m", "property": "electric field gradients and quadrupole couplings", "method": {"name": "r²SCAN", "program": "dft", "known_error": "In our tests on 74 crystals, none a known magnet or with a U, 83 quadrupole couplings lay typically 10% from the measured ones, but small ones can be far off, and in four salts with nearly degenerate d orbitals Fe's Mössbauer splittings were mostly 1.6 to 3 times too large."}, "notes": ["The gradients are for atoms at rest. Vzz is the tensor's principal value of largest size. A coupling is the size of eQVzz/h, for the isotope's tabulated quadrupole moment Q (Stone, IAEA, INDC(NDS)-0833, 2021). A site's number counts its element's sites in the structure's order.", "The gradients are those of the magnetic state, whose order, uneven filling of the orbitals or slight distortion can give a site a gradient or an asymmetry that the structure's symmetry forbids. Where it makes a site's atoms differ, the largest is given. An NQR line leaves out the hyperfine field of that order, which would split it.", "The remaining notes are on the crystal's structure and ground state.", "Without a U, r²SCAN can turn an insulating sulfide or selenide with moments into a metal, as r²SCAN did GaV₄S₈ in our tests, though most such metals had no gap in HSE06 either.", "r²SCAN can give a metal moments that are too large, or that the real one lacks, and can choose the wrong order."], "caution": "Some of these results are doubtful; see the notes after them.", "values": {"sites": {"Mg": {"Vzz_1e21_V_per_m2": -0.09, "asymmetry": 0.0, "isotope": "25Mg", "quadrupole_coupling_size_MHz": 0.442, "highest_NQR_line_MHz": 0.133}, "Ti1": {"Vzz_1e21_V_per_m2": -1.91, "asymmetry": 0.0, "Vzz_axis": "along c", "isotope": "49Ti", "quadrupole_coupling_size_MHz": 11.4, "highest_NQR_line_MHz": 2.45}, "Ti2": {"Vzz_1e21_V_per_m2": -2.18, "asymmetry": 0.29, "Vzz_axis": "at 47° to its shortest bond (to S)", "isotope": "49Ti", "quadrupole_coupling_size_MHz": 13.0, "highest_NQR_line_MHz": 2.77}, "S1": {"Vzz_1e21_V_per_m2": -1.54, "asymmetry": 0.0, "isotope": "33S", "quadrupole_coupling_size_MHz": 2.59, "highest_NQR_line_MHz": 1.3}, "S2": {"Vzz_1e21_V_per_m2": -1.15, "asymmetry": 0.76, "isotope": "33S", "quadrupole_coupling_size_MHz": 1.94, "highest_NQR_line_MHz": 1.06}}}, "structure": {"cell": {"a": 6.849, "c": 18.491}, "sites": [["Mg", "3a", 0, 0, 0], ["Ti", "3b", 0, 0, 0.5], ["Ti", "9d", 0.5, 0, 0.5], ["S", "6c", 0, 0, 0.2425], ["S", "18h", 0.1664, 0.8336, 0.5782]], "relaxed_in": "r²SCAN", "starting_structure": "a calculated one from the Materials Project"}, "ground_state": {"method": "r²SCAN", "program": "dft", "energy_above_hull_meV_per_atom": 12, "magnetic_order": "ferromagnetic"}, "notes_on_the_results": {"notes": ["At Mg, S1 and S2, a coarser mesh of k-points may change the gradient by up to a quarter, or by 0.04 × 10²¹ V/m² where it is small.", "The remaining notes are on the crystal's structure and ground state.", "Another structure of this formula, one from Alexandria in space group C2/m, lies 10 meV per atom below the crystal."]}, "run_times": {"this_property": ["r²SCAN single point with electric field gradients, 2 runs (13 atoms, spin-polarised): 15 s (432 k-points) and 25 s (800 k-points) on 16 vCPUs (AMD EPYC)."]}}